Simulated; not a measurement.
{"formula": "CaIrO3", "space_group": "Cmcm", "property": "optical response and colour of a metal", "method": {"name": "r²SCAN", "program": "dft", "known_error": "In our tests on 21 metals, its reflectance near 633 nm missed the measured one by 4 percentage points in the median, but by 19 to 28 in copper, TiN and AuAl₂, and in an earlier test by 38 in VN."}, "notes": ["The spectrum is that of independent particles, without local fields or spin–orbit coupling. The free electrons' damping isn't calculated, but taken as 0.1 eV. The transitions between bands are smeared by 0.1 eV, and their lifetimes, which would smooth peaks and dips, are left out.", "A reflectance is a flat surface's at normal incidence, and the colour is that of its mirror reflection in daylight. They and ε are means over polarisations. The film is free-standing and has that mean ε, and the sunlight is AM1.5G. The sphere is far smaller than the wavelength, and a value for a range is a mean over photon energy.", "The lowest plasmon is taken as the first energy at which ε₁ rises through zero with an ε₂ under 2, or under 5 if that zero is sharp. The strongest peak of energy loss can lie far higher.", "The remaining notes are on the crystal's structure and ground state.", "Without a U, r²SCAN can turn an insulating oxide or halide with moments into a metal.", "The magnetic orders were compared without spin–orbit coupling, which is strong on Ir, and can change which is lowest.", "r²SCAN can give a metal moments that are too large, or that the real one lacks, and can choose the wrong order."], "caution": "The crystal's structure or ground state is in some doubt; see the notes after the results.", "structure": {"cell": {"a": 3.17, "b": 9.777, "c": 7.288}, "sites": [["Ca", "4c", 0, 0.2483, 0.25], ["Ir", "4a", 0, 0, 0], ["O", "4c", 0, 0.9217, 0.25], ["O", "8f", 0, 0.3745, 0.5506]], "relaxed_in": "r²SCAN", "starting_structure": "a measured one from the Crystallography Open Database"}, "values": {"unscreened_plasma_energy_of_free_electrons_eV": 1.53, "least_unscreened_plasma_energy_over_polarisations_eV": 0.14, "polarisation_of_plasmon_and_onset": "along a", "lowest_plasmon_eV": 1.01, "interband_onset_eV": 0.47, "width_of_clear_window_above_plasmon_eV": 0.0, "reflectance_percent": {"450 nm": 25, "550 nm": 18, "633 nm": 15, "650 nm": 14}, "permittivity_at_633_nm": {"ε1": 5.0, "ε2": 0.53}, "interband_ε2": {"0.5 eV": 12, "0.75 eV": 13, "1 eV": 4.1, "1.25 eV": 1.4, "1.5 eV": 1.0, "2 eV": 0.45, "3 eV": 3.5, "5 eV": 2.1}, "colour_CIELAB": {"L*": 49, "a*": -1, "b*": -12, "C*": 12}, "sunlight_absorbed_by_an_opaque_piece_percent": 76, "daylight_through_a_10_nm_film_percent": 89, "width_of_hyperbolic_range_eV": 0.58, "absorption_of_a_small_sphere_in_water_um2_per_um3": {"400 to 700 nm": 3.1, "700 to 1350 nm": 7.9}, "mean_interband_ε2_from_800_to_2500_nm": 7.0}, "ground_state": {"method": "r²SCAN", "program": "dft", "energy_above_hull_meV_per_atom": 0, "magnetic_order": "antiferromagnetic", "kind_of_order_is_decided_in_this_method": false}, "notes_on_the_results": {"notes": ["The free electrons' plasma energy is 1.53 eV (2.6 along a, 0.1 along b and 0.7 along c). The plasmon is given for light polarised along a, where the crystal conducts best. With the transitions between bands, the lowest plasmon lies at 1.01 eV, where that polarisation's ε₁ rises through zero and ε₂, with the free electrons' part, is 1.6. By axis, the lowest plasmons are: 1.01 eV along a, none under 8 eV along b and none under 8 eV (a zero at 1.43 eV is too damped) along c.", "Up to 8 eV, the mean ε₂ of the transitions between bands has local peaks of 22 at 0.6 eV, 4.6 at 3.4 eV and 7.7 at 6.0 eV. For light polarised along a, the ε₂ of the transitions between bands first reaches 1 at 0.47 eV. It is over 1 at the plasmon, so no clear window, in which it would stay under 1, opens there.", "At 633 nm, depending on the polarisation, it reflects 14% along a, 19% along b and 11% along c, a contrast of 8 points.", "Between 0.5 and 5 eV, a small sphere of it in water absorbs with its most prominent peak at 1.25 eV, where its cross-section for each volume is 17 μm² per μm³ and ε is −3.1 + 2.9i for the polarisation that absorbs most. The sphere's plasmon needs ε₁ near −3.5 and a small ε₂.", "From 0.3 eV, the lowest energy that is looked at, to 0.88 eV the crystal is hyperbolic: ε₁ is negative for one polarisation and positive for another, and in both larger in size than ε₂. The loss matters least at 0.42 eV, where ε is −27 + 9.1i along a, 6.3 + 0.36i along b and 47 + 13i along c. Its upper end is set by the negative ε₁, where ε is −2.0 + 2.1i along a.", "These are the figures of the magnetic order that is given, and can change much with that order. The plasma energy and colour can be far off if the moments are false. Its free electrons move almost only along one direction. Such a metal often opens a gap by a Peierls distortion, which needs a larger cell or less symmetry than the relaxation allows. Its magnetic order, with its orbitals, has less symmetry than the structure, and so adds to any difference between polarisations. Domains, or warmth, would average that part out.", "The remaining notes are on the crystal's structure and ground state.", "Learned potentials relaxed some other structures of this formula and put them higher, and DFT didn't calculate them, so one may still be lower.", "The magnetic order is undecided, since the lowest states are too close to rank with confidence.", "Spin–orbit coupling takes the ground state's density of states at the Fermi level from 0.24 to 0.34 per eV per atom."]}, "run_times": {"this_property": ["r²SCAN single point with independent-particle optics (20 atoms, 432 k-points, 114 empty bands, spin-polarised): 60 min on 16 vCPUs (AMD EPYC)."]}}